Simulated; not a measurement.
{"formula": "AgScSeS", "space_group": "R3m", "property": "electronic permittivity and Born charges", "method": {"name": "HSE06 perturbation theory, with the ions held, on the structure from r²SCAN", "program": "dft", "known_error": "In our tests of HSE06 on 19 crystals without moments, the electronic permittivity was typically 2% from the measured one, and at worst 35% too low."}, "notes": ["Those differ slightly, which adds to the error of any difference between the runs, and can by itself fail a check.", "The indices and the reflectance, at normal incidence, hold well below the gap and above the vibrations, and the polarisability is by Clausius and Mossotti's relation. A single permittivity is a mean over directions, and the single index and the reflectance follow from the mean electronic permittivity. The principal indices are listed lowest first, and the birefringence is their spread.", "Tensors have x along a and y in the plane of a and b, and a Born tensor is that of the atom at its site's listed position, with a row for each direction of the field.", "The structure's stability wasn't tested in HSE06.", "The remaining notes are on the crystal's structure and ground state.", "r²SCAN puts Cu's and Ag's filled d levels too high, so such a compound's gap is typically 0.6 to 1.1 eV too narrow, and can close."], "caution": "Some of these results are doubtful; see the notes after them.", "values": {"electronic_permittivity": 7.1, "refractive_index": 2.66, "principal_refractive_indices": [2.648, 2.673, 2.673], "birefringence": 0.025, "reflectance_below_the_gap": 0.206, "electronic_polarisability_Å3_per_formula_unit": 14.3, "electronic_permittivity_tensor": [[7.15, 0, 0], [0, 7.15, 0], [0, 0, 7.01]], "born_charges_e": [{"site": "Ag", "mean": 1.16, "tensor": [[1.1, 0, 0], [0, 1.1, 0], [0, 0, 1.27]]}, {"site": "Sc", "mean": 3.69, "tensor": [[4.27, 0, 0], [0, 4.27, 0], [0, 0, 2.53]]}, {"site": "Se", "mean": -2.44, "tensor": [[-2.75, 0, 0], [0, -2.75, 0], [0, 0, -1.82]]}, {"site": "S", "mean": -2.41, "tensor": [[-2.62, 0, 0], [0, -2.62, 0], [0, 0, -1.98]]}]}, "structure": {"cell": {"a": 3.856, "c": 20.85}, "sites": [["Ag", "3a", 0, 0, 0], ["Sc", "3a", 0, 0, 0.1557], ["Se", "3a", 0, 0, 0.4111], ["S", "3a", 0, 0, 0.8835]], "relaxed_in": "r²SCAN", "starting_structure": "a calculated one, made by putting other elements into a structure from the Materials Project or the Crystallography Open Database and relaxing it with the learned potential PET-OMat"}, "ground_state": {"method": "r²SCAN", "program": "dft", "energy_above_hull_meV_per_atom": 16, "magnetic_order": "none"}, "notes_on_the_results": {"notes": ["The field's first k-mesh was too coarse, so HSE06's response is from a finer one.", "Where the gap without exact exchange is narrow or closed, as it is here, HSE06's electronic permittivity can be far off."]}, "run_times": {"this_property": ["HSE06 single point (4 atoms, 49 k-points): 7 s on 16 vCPUs (AMD EPYC).", "HSE06 DFPT permittivity and Born charges with their ground state (4 atoms, 49 k-points): 80 s on 16 vCPUs (AMD EPYC).", "r²SCAN DFPT permittivity and Born charges with their ground state (4 atoms, 49 k-points): 25 s on 4 vCPUs (AMD EPYC).", "r²SCAN DFPT permittivity and Born charges with their ground state (4 atoms, 196 k-points, further k-points of its own for the field's response): 15 s on 4 vCPUs (AMD EPYC 9R05).", "HSE06 DFPT permittivity and Born charges with their ground state (4 atoms, 256 k-points, further k-points of its own for the field's response): 50 s on 32 vCPUs (AMD EPYC).", "Together these used 53 vCPU-minutes."]}}